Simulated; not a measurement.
{"property": "capture of carriers at a defect's level", "host": "β-Ga₂O₃", "formula": "Ga2O3", "space_group": "C2/m", "defect": "C on a site of O next to Li on a site of Ga", "symbol": "C_O–Li_Ga", "level": "(+3/+2)", "lies_on": "site 1 of Ga's 2 kinds (4 O at a mean 1.84 Å in the crystal) and site 2 of O's 3 kinds (4 Ga at a mean 2.01 Å in the crystal)", "method": "Every value is calculated by DFT, and not measured, in our plane-wave PAW DFT code. Each is under its method's name: the screened hybrid HSE06; DD-r²SCAN, which is r²SCAN with a share of 1/ε∞ = 0.265 of unscreened exact exchange; the middle-range hybrid HISS; or plain r²SCAN, whose gap is too narrow. The cell has 170 sites, on r²SCAN's lattice, with one mean-value k-point and smooth cutoffs centred on 510 eV (HSE06 and HISS) and 540 eV (DD-r²SCAN and r²SCAN). Each charge's start came from a search of many sites, shapes and spins in r²SCAN and HSE06, on an earlier build. HSE06 relaxed those starts. To find two states that a downhill path joins, one charge's structure is then given the other charge and relaxed. Each method relaxed both states at those spins, and followed each along the line through the minima, with closed shells kept unpolarised. Lower electronic states were searched for at both minima's structures, and not at the other points. The points take a looser SCF tolerance than the default, which moved a test's energy by under 0.2 meV. Where the carrier leaves its orbital on the defect, the difference of the two curves is extended as a straight line. Levels have Kumagai and Oba's correction (Phys. Rev. B 89, 195205), and count from that method's own band edges. The ions beyond the cell are added, as a second vibration that a point charge displaces, to the relaxation energies, Huang–Rhys factors, light, barriers and cross-sections. Cross-sections follow Alkauskas, Yan and Van de Walle (Phys. Rev. B 90, 075202), on each method's anharmonic curves. All take HSE06's electron–phonon coupling with the bands within 26 meV of the edge, uncorrected for the cell's charge, and a point charge's Sommerfeld factor at HSE06's harmonic mean mass. That analysis is by our own code. There is no spin–orbit coupling, dispersion term, vibrational entropy or narrowing of the gap by vibrations.", "lab_check": {"result": "This kind missed most of the marks that were set before it was compared with measurements. Only its levels passed. The figures are HSE06's, mostly for Si, Ge and GaN, and no gate oxide or silicon nitride was checked.", "levels": "Passed in HSE06 and DD-r²SCAN, and missed in the other two. 55 of 57 were found, and missed by 0.13 eV on average (10% of the gap), and by up to 0.67. DD-r²SCAN's missed by 0.13, HISS's by 0.18 and r²SCAN's by 0.28. Differences within a host missed by 0.14 eV, which is 90% of their mean size, though those over 0.2 eV had the right sign in 93% of pairs. The only three in oxides (Ga₂O₃ and ZnO) were all about 0.4 eV too shallow (34 to 71% of their depth). HSE06's gaps of GaN and AlN are 8% too narrow, and the other hybrids' 5 to 16% too wide. Oxides' gaps may be further off.", "relaxation_energies": "Missed. 20 were too large by 0.17 eV on average (53% of the measured mean), as an offset and not a factor, and the other hybrids' were larger still. In GaN about 0.07 eV of that comes from how the measured ones are defined. Changes within a host were good to 28%, and those over 0.1 eV had the right sign in 96% of pairs. Ten phonon energies were 37% too low, largely as they leave out the ions beyond the cell.", "light": "Missed. All 16 energies were too low, by 0.45 eV on average (17%; DD-r²SCAN's missed by 12% and HISS's by 11%) and by up to 1.3 in ZnO, though changes over 0.2 eV within a host all had the right sign. Ten widths in GaN were within 11% on average, but their order was unreliable.", "cross_sections": "Missed badly. 30 of 44 got a value. The 16 that release under three times their relaxation energy were off by a median factor of 10, and by up to 10⁵. The other 14 were off by a median factor of about 6,000, and by up to 10¹⁰ or more, nearly all too low, as were all 7 at attractive centres.", "barriers": "Missed. The cross-sections' own had a value for only 11, which missed by 0.02 eV on average, or as much as their size. Of the 16 classical barriers on the curves, 8 were under 0.1 eV, and the rest were 0.12 to 2.3 eV. So a high barrier or a small cross-section here doesn't show that the real capture is slow."}, "known_error": "A random sample, of 69 levels of 25 defects, was repeated in HSE06 in a cell about twice as large, at one k-point. In gaps over 2 eV the levels moved by 0.3% of the gap on average, the relaxation energies by 1.5% of their mean and the barriers by 5% of theirs. In narrower gaps those were 1.3%, 7% and 27%, the last mostly in a few cases. Cross-sections typically moved under twofold, but at worst by over 10⁵ (in Ge). By the later, fuller set of those repeats, about one in nine distances between the minima, and one in seven Huang–Rhys factors, moved by 10% or more. Searching 26 crossings in all coordinates changed their barriers by about 20% of their mean, and lowered 5 by over 0.1 eV. In a small cell, VASP's HSE06 repeated 172 sums of the two relaxation energies to 0.3% of their mean in the wider gaps, and to 0.5% in the narrower. In one more it ended in another electronic state, and was 55% higher. A barrier that rests on an extended curve is rough. Searching 61 defects again, with three times the random moves, found a lower state at 7 of their 183 stable charges (4%).", "definitions": "Q is the mass-weighted distance along the straight line from the higher charge's minimum (x = 0) to the lower's (x = 1). A charge's relaxation energy is its energy at the other's structure above its own minimum. Its phonon energy is from the cell's curvature along Q about that minimum, and its Huang–Rhys factor counts the phonons in its relaxation. A barrier on the curves is the least classical energy at which the two states meet, with the carrier at its band's edge. Tunnelling or a crossing off the line can make a real activation energy far lower, and a repulsive centre's field adds to it. Marcus's is (released − λ)²/4λ, for the mean relaxation energy λ, where the two are within twofold. A capture is inverted if it releases more than the final charge's relaxation energy. Light's energies are vertical ones, between the level and that band's edge. They're given where they lie in the gap and both charges keep the carrier on the defect, and don't show that it glows. A width is at half height, for a Gaussian. It takes one vibration along the line for all those in the cell, and so is narrower than they would give wherever soft and stiff ones both take part. A cross-section is for direct capture by many phonons alone, into one final structure, and is the coefficient over √(3kT/m), with the density-of-states mass. It leaves out capture through excited or hydrogen-like states, other vibrations, Auger capture and light, so a real one can be far larger. The carrier is taken to be in its band, though many oxides trap holes by themselves. A host's atom between the sites, with an empty site beside it, has sometimes just swung aside by about 1 Å, with its bonds whole. A small v is a vacancy.", "notes_with_values_in_HSE06_unless_they_name_another_method": ["In this host HSE06 traps a hole with no defect, about 0.24 eV from its band's edge. So a defect binds one only by as much as its level is deeper than that.", "Some of these results are doubtful; see the notes after them."], "band_gap_eV": {"HSE06": 4.21, "DD-r²SCAN": 5.54, "HISS": 5.39, "r²SCAN": 3.02}, "level_above_valence_band_eV": {"HSE06": 3.24, "DD-r²SCAN": 4.06, "HISS": 4.02, "r²SCAN": 2.35}, "distance_between_the_minima_u½Å": {"HSE06": 3.37, "DD-r²SCAN": 3.43, "HISS": 3.93, "r²SCAN": 3.17}, "longest_move_of_an_atom_Å": {"HSE06": 0.28, "DD-r²SCAN": 0.29, "HISS": 0.36, "r²SCAN": 0.25}, "part_of_each_relaxation_energy_from_ions_beyond_the_cell_eV": 0.3, "states": [{"charge": 3, "net_spin_μB": 1, "structure_in_HSE06": "One C lies 0.64 Å from a 4-fold site of Ga, with 3 O at 1.26 to 1.29 Å and 1 Li at 2.15 Å. One Li lies between the sites, with 4 O at 1.88 to 1.98 Å, 1 C at 2.15 Å and 1 Ga at 2.30 Å. A 4-fold site of O is empty, 2.44 Å from the C and 1.61 Å from the Li. Those two atoms are 2.15 Å apart. Of the host's other atoms, these have drawn apart: Ga–O from 1.94 to 2.76 Å and O–Ga from 1.94 to 2.76 Å.", "relaxation_energy_eV": {"HSE06": 1.3, "DD-r²SCAN": 1.41, "HISS": 1.57, "r²SCAN": 1.11}, "phonon_energy_meV": {"HSE06": 25, "DD-r²SCAN": 27, "HISS": 26, "r²SCAN": 23}, "Huang_Rhys_factor": {"HSE06": 43.0, "DD-r²SCAN": 45.0, "HISS": 53.0, "r²SCAN": 39.0}}, {"charge": 2, "net_spin_μB": 0, "structure_in_HSE06": "One C lies 0.64 Å from a 4-fold site of Ga, with 3 O at 1.26 to 1.29 Å and 1 Li at 2.14 Å. One Li lies between the sites, with 4 O at 1.91 to 2.00 Å, 1 C at 2.14 Å and 3 Ga at 2.36 to 2.60 Å. A 4-fold site of O is empty, 2.46 Å from the C and 1.47 Å from the Li. Those two atoms are 2.14 Å apart. Of the host's other atoms, these have drawn apart: Ga–O from 1.94 to 2.72 Å and O–Ga from 1.94 to 2.70 Å.", "relaxation_is_a_rough_one_from_an_extended_curve_in": "HSE06, DD-r²SCAN, HISS and r²SCAN", "relaxation_energy_eV": {"HSE06": 0.84, "DD-r²SCAN": 1.0, "HISS": 1.12, "r²SCAN": 0.79}, "phonon_energy_meV": {"HSE06": 25, "DD-r²SCAN": 26, "HISS": 25, "r²SCAN": 22}, "Huang_Rhys_factor": {"HSE06": 25.0, "DD-r²SCAN": 31.0, "HISS": 37.0, "r²SCAN": 26.0}}], "electron_capture": {"reaction": "C_O–Li_Ga(+3) + e⁻ → C_O–Li_Ga(+2)", "centre": "attractive", "energy_released_eV": {"HSE06": 0.97, "DD-r²SCAN": 1.48, "HISS": 1.37, "r²SCAN": 0.68}, "barrier_rests_on_an_extended_curve_in": "HSE06, DD-r²SCAN, HISS and r²SCAN", "barrier_on_the_curves_eV": {"HSE06": 0.01, "DD-r²SCAN": 0.07, "HISS": 0.02, "r²SCAN": 0.0}, "Marcus's_barrier_eV": {"HSE06": 0.0, "DD-r²SCAN": 0.02, "HISS": 0.0, "r²SCAN": 0.02}, "absorbed_light_that_frees_the_carrier_eV": {"HSE06": 2.27, "DD-r²SCAN": 2.89, "HISS": 2.94, "r²SCAN": 1.78}, "doubts_on_the_cross_section": "A value over 1.6e-13 cm² passes what s-wave scattering allows at 300 K, so it only shows that the capture is very fast.", "direct_multiphonon_cross_section_at_300_K_cm²": {"HSE06": 1.5e-11, "DD-r²SCAN": 2.9e-12, "HISS": 1.3e-11, "r²SCAN": 1.2e-11}, "its_range_among_the_hybrids_in_decades": 0.7, "in_HSE06": {"coupling_eV_per_u½Å": 0.21, "coupling_taken_at": "C_O–Li_Ga(+2)", "Sommerfeld_factor_at_300_K": 23.0, "coefficient_at_300_K_cm³_per_s": 0.00034, "cross_section_cm²": {"150 K": 3e-11, "450 K": 9.6e-12}, "its_activation_energy_near_300_K_eV": -0.03}}, "hole_capture": {"reaction": "C_O–Li_Ga(+2) + h⁺ → C_O–Li_Ga(+3)", "centre": "repulsive", "energy_released_eV": {"HSE06": 3.24, "DD-r²SCAN": 4.06, "HISS": 4.02, "r²SCAN": 2.35}, "Marcus's_barrier_eV": {"HSE06": 1.11, "DD-r²SCAN": 1.69, "HISS": 1.33, "r²SCAN": 0.52}, "emitted_light_eV": {"HSE06": 1.94, "DD-r²SCAN": 2.65, "HISS": 2.45, "r²SCAN": 1.24}, "its_width_at_0_K_eV": {"HSE06": 0.56, "DD-r²SCAN": 0.57, "HISS": 0.58, "r²SCAN": 0.54}, "doubts_on_the_cross_section": "A point charge overstates the repulsion of so heavy or weakly screened a carrier.", "direct_multiphonon_cross_section_at_300_K_cm²": {"HSE06": "under 1e-24", "DD-r²SCAN": "under 1e-24", "HISS": "under 1e-24", "r²SCAN": "under 1e-24"}, "in_HSE06": {"coupling_eV_per_u½Å": 0.006, "coupling_taken_at": "C_O–Li_Ga(+2)", "Sommerfeld_factor_at_300_K": 2.8e-09}}, "agreement_between_methods": {"the_level_lies": {"in the gap's upper half": "HSE06, DD-r²SCAN, HISS and r²SCAN"}, "the_lower_barrier_on_the_curves_is": {"the electron's": "HSE06, DD-r²SCAN, HISS and r²SCAN"}, "the_electron's_capture_is": {"inverted": "HSE06, DD-r²SCAN and HISS", "not inverted": "r²SCAN"}, "the_hole's_capture_is": {"inverted": "HSE06, DD-r²SCAN, HISS and r²SCAN"}, "range_of_λ_among_the_hybrids_as_percent_of_its_mean": 23}, "atoms_in_HSE06": {"orbital_that_takes_the_carrier": "By Löwdin's projections at x = 0.5 and one k-point, which can make like atoms differ, it has 15% on Ga1 (mostly p), 13% on Ga2 (mostly p), 12% on Ga3 (mostly p), 6% on Li1 (mostly s), 6% on O8 (mostly p) and 5% on O9 (mostly p), and 10% on the half of the atoms that is furthest from the defect.", "bonds_and_near_distances_that_change_most_Å_from_+3_to_+2": ["Ga1–O10 1.888 → 2.036", "Ga2–Li1 2.732 → 2.587", "Ga3–Li1 2.728 → 2.598", "Ga1–O9 2.051 → 2.137", "Ga1–O7 2.057 → 2.144", "Ga5–O9 2.095 → 2.034"], "columns": "atom | place at x = 0, in Å from the defect's middle | move to x = 1, in Å | moments at x = 0 and 1, in μB | Bader charges likewise", "nearest_atoms": ["C1 | 0.48 0.00 -1.36 | 0.03 0.01 0.01 | 0.01 0.00 | 2.39 2.38", "Li1 | 0.56 0.00 0.80 | -0.14 0.01 0.00 | 0.07 0.00 | 0.88 0.87", "O1 | -0.06 -0.01 -2.49 | 0.01 0.01 0.01 | 0.00 0.00 | -1.30 -1.30", "O2 | 0.77 -1.09 -0.72 | 0.03 0.00 0.00 | 0.01 0.00 | -1.33 -1.33", "O3 | 0.76 1.09 -0.72 | 0.04 0.01 0.00 | 0.01 0.00 | -1.33 -1.33", "O4 | 0.75 1.42 2.16 | 0.01 -0.01 -0.01 | 0.02 0.00 | -1.37 -1.37", "O5 | 0.75 -1.43 2.16 | 0.00 0.01 -0.01 | 0.02 0.00 | -1.37 -1.37", "Ga1 | -3.04 0.01 -0.13 | 0.27 0.00 0.07 | 0.12 0.00 | 1.90 1.51", "Ga2 | -1.28 1.57 2.08 | -0.05 -0.09 -0.07 | 0.15 0.00 | 1.79 1.66", "Ga3 | -1.26 -1.57 2.09 | -0.05 0.09 -0.06 | 0.14 0.00 | 1.80 1.71", "Ga4 | 1.86 0.00 2.69 | -0.01 0.00 -0.02 | 0.01 0.00 | 1.95 1.95", "O7 | -3.08 -1.48 1.30 | -0.07 -0.11 0.03 | 0.05 0.00 | -1.34 -1.35", "O8 | -1.54 0.00 3.15 | -0.08 0.00 0.07 | 0.06 0.00 | -1.33 -1.33", "O9 | -3.10 1.48 1.29 | -0.07 0.11 0.02 | 0.05 0.00 | -1.34 -1.35", "Ga5 | -2.95 3.03 -0.11 | -0.01 0.01 0.01 | 0.01 0.00 | 2.05 2.05", "O10 | -4.89 0.00 -0.47 | 0.13 0.00 0.02 | 0.00 0.00 | -1.34 -1.32"]}, "curves_in_HSE06": {"columns": "x | Q in u½Å | the cell's energy in eV above its own minimum, of C_O–Li_Ga(+3) | of C_O–Li_Ga(+2). Brackets mark a point that the curve leaves out, as one charge's electrons are changing their state there or before it, and a dash one that wasn't obtained.", "points": ["-1.93 | -6.49 | 2.643 | –", "-1.60 | -5.37 | 1.648 | (2.328)", "-0.91 | -3.08 | 0.522 | (1.152)", "-0.39 | -1.31 | 0.115 | (0.726)", "0.00 | 0.00 | 0.000 | (0.480)", "0.25 | 0.84 | 0.057 | 0.320", "0.50 | 1.68 | 0.236 | 0.167", "0.75 | 2.52 | 0.549 | 0.048", "1.00 | 3.37 | 0.999 | 0.000", "1.44 | 4.86 | 2.144 | 0.190", "1.78 | 5.98 | 3.276 | 0.622", "2.13 | 7.19 | 4.735 | 1.415", "2.50 | 8.43 | (6.347) | 2.613"]}, "host_crystal": {"primitive_cell_Å": ["0.0000 3.0398 0.0000", "-1.3888 0.0000 5.6410", "6.1283 -1.5199 0.0022"], "supercell_matrix": [[-2, -2, -1], [-4, 1, 0], [1, -1, -2]], "nearest_image_Å": 12.6, "means_over_directions_in_r²SCAN": {"optical_permittivity": 3.78, "static_permittivity": 11.0, "mean_longitudinal_optical_phonon_meV": 80}, "masses_of_one_band_and_valley_in_HSE06": {"electron": {"density_of_states": 0.27, "harmonic_mean": 0.27}, "hole": {"density_of_states": 3.7, "harmonic_mean": 3.6}}}, "notes_on_the_results": {"notes_with_values_in_HSE06_unless_they_name_another_method": ["In C_O–Li_Ga(+3), Li has left its site.", "C_O–Li_Ga(+3) is never the lowest charge (a negative U), by at least 0.51 eV: +4 and +2 are equal at 2.77 eV from the valence band's edge, though their lowest states and its own aren't all on one kind of site.", "This C_O–Li_Ga(+2) lies 0.98 eV above the lowest that was found at that charge, which lies on site 1 of O's 3 kinds (3 Ga at a mean 1.91 Å in the crystal) and site 2 of Ga's 2 kinds (6 O at a mean 2.00 Å in the crystal). The level between the two charges' lowest states, which needs a change of site, is at 2.26 eV from the valence band's edge.", "In C_O–Li_Ga(+2), Li has left its site."]}, "run_times": ["HSE06 relaxation and search for lower electronic states in our DFT code, 4 runs (170 atoms): 21 to 48 s each on one H100.", "HSE06 in our DFT code: both charges' relaxations, the points of both curves, and the searches for lower electronic states (170 atoms): 178 s on one H100.", "HSE06 relaxation of the perfect supercell, and band edges in the primitive cell, in our DFT code (170 atoms): 19 s on one H200.", "HSE06 electron–phonon couplings with the band edges in our DFT code (170 atoms): 173 s on one H100.", "DD-r²SCAN in our DFT code: both charges' relaxations, the points of both curves, and the searches for lower electronic states (170 atoms): 241 s on one H100.", "DD-r²SCAN relaxation of the perfect supercell, and band edges in the primitive cell, in our DFT code (170 atoms): 17 s on one H200.", "HISS in our DFT code: both charges' relaxations, the points of both curves, and the searches for lower electronic states (170 atoms): 257 s on one H100.", "HISS relaxation of the perfect supercell, and band edges in the primitive cell, in our DFT code (170 atoms): 51 s on one H200.", "r²SCAN in our DFT code: both charges' relaxations, the points of both curves, and the searches for lower electronic states (170 atoms): 1,005 s on 32 vCPUs (AMD EPYC 9755).", "r²SCAN relaxation of the perfect supercell, and band edges in the primitive cell, in our DFT code (170 atoms): 20 s on 32 vCPUs (AMD EPYC)."]}